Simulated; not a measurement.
{"formula": "NbGe2", "space_group": "P6_222", "property": "Raman spectrum", "method": {"name": "harmonic modes at Γ, from force constants by perturbation theory in r²SCAN", "program": "The DFT code, with our own scripts for the modes and their symmetries", "known_error": "In our tests on 8 metals, half of 23 measured Raman lines were met within 2.1%, but three were 13 to 15% off."}, "notes": ["The lines' areas aren't calculated.", "The k-points can move a metal's low modes far: in our tests a denser mesh raised one by half in one metal, and made a large imaginary one real in another."], "caution": "Some of these results are doubtful; see the notes after them.", "values": {"lines_allowed_by_symmetry": 9, "strongest_line_cm-1": null, "strongest_line_percent_of_area": null, "strongest_line_efficiency_1e-9_per_cm_per_sr": null, "total_efficiency_1e-9_per_cm_per_sr": null, "lines": [{"frequency_cm-1": 132, "symmetry": "E1", "kinetic_energy_and_motion": "Ge 85%"}, {"frequency_cm-1": 137, "symmetry": "E2", "kinetic_energy_and_motion": "Ge 77%, Nb 23%; stretches Ge–Ge and Nb–Ge"}, {"frequency_cm-1": 146, "symmetry": "E1", "kinetic_energy_and_motion": "Ge 75%, Nb 25%"}, {"frequency_cm-1": 193, "symmetry": "E2", "kinetic_energy_and_motion": "Ge 72%, Nb 28%; stretches Ge–Ge and Nb–Ge"}, {"frequency_cm-1": 199, "symmetry": "E1", "kinetic_energy_and_motion": "Nb 84%, Ge 16%; stretches Nb–Ge"}, {"frequency_cm-1": 205, "symmetry": "A1", "kinetic_energy_and_motion": "Ge 100%; stretches Ge–Ge"}, {"frequency_cm-1": 216, "symmetry": "E2", "kinetic_energy_and_motion": "Ge 83%, Nb 17%; stretches Ge–Ge"}, {"frequency_cm-1": 229, "symmetry": "E1", "kinetic_energy_and_motion": "Ge 63%, Nb 37%; stretches Nb–Ge"}, {"frequency_cm-1": 252, "symmetry": "E2", "kinetic_energy_and_motion": "Ge 68%, Nb 32%; stretches Nb–Ge"}], "optical_modes_by_where_symmetry_allows_them": {"Raman": "A1 + 4E2", "infrared": "2A2", "Raman and infrared": "4E1", "neither Raman nor infrared": "3B1 + 2B2"}}, "structure": {"cell": {"a": 4.979, "c": 6.776}, "sites": [["Nb", "3c", 0.5, 0, 0], ["Ge", "6i", 0.1633, 0.3266, 0]], "relaxed_in": "r²SCAN", "starting_structure": "a calculated one from the Materials Project"}, "ground_state": {"method": "r²SCAN", "program": "dft", "energy_above_hull_meV_per_atom": 0, "magnetic_order": "none"}, "notes_on_the_results": {"notes": ["In r²SCAN the crystal has no gap, so any laser would be in resonance.", "A separate calculation of its harmonic spectrum, by frozen waves, found no imaginary mode at its own wavevectors."]}, "run_times": {"this_property": ["r²SCAN DFPT Γ-point phonons with their ground state (9 atoms, 800 k-points): 7.9 min on 16 vCPUs (AMD EPYC)."]}}